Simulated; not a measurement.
{"series": "Two layers of SnS₂, antiparallel", "what_changes": "the vertical pressure", "about": "These values are gathered from the members' own records, and the series may have further members that aren't given here. A pair of members is compared in the methods that have both. The methods disagree on it if two put it in opposite orders, each by more than any stated margin, and it's otherwise too close to tell if one is within that margin. Signs are counted likewise. A percentage is null where the mean size is within the margin. Agreement between methods doesn't show that they're right.", "quantities": [{"quantity": "the size of the change in the potential's step between the two hollow stackings, in mV", "methods_and_checks": ["Plane-wave PAW DFT in VASP, for free-standing layers with static nuclei, each in its method's own structure. Any values in HSE06 or the RPA are instead single points on the r²SCAN+rVV10 structures. Each layer's type of structure is assumed, and it may never have been made in that form. r²SCAN+rVV10's steps are 10% off measured ones in bilayers and 20% in thicker stacks, for BN and dichalcogenides. It puts MoS₂'s above those of WS₂, MoSe₂ and WSe₂, where the one study of all four puts it lowest. Barriers, binding energies and gaps weren't checked against measurements, and the one wall's width that was is 51% too large. "], "members": [{"member": "0 GPa", "r²SCAN+rVV10": 14.4, "LDA": 52.7, "HSE06-D3(BJ)": 11.3}, {"member": "1 GPa", "r²SCAN+rVV10": 28.3, "LDA": 79.8, "HSE06-D3(BJ)": 23.3}, {"member": "2 GPa", "r²SCAN+rVV10": 46.7, "LDA": 104.5, "HSE06-D3(BJ)": 39.8}, {"member": "4 GPa", "r²SCAN+rVV10": 82.8, "LDA": 148.9, "HSE06-D3(BJ)": 74.1}, {"member": "8 GPa", "r²SCAN+rVV10": 156.9, "LDA": 224.5, "HSE06-D3(BJ)": 147.7}], "agreement": {"all methods": {"on_each_member's_sign": {"agree": 5, "disagree": 0}, "on_each_pair's_order": {"agree": 10, "disagree": 0}}, "LDA against r²SCAN+rVV10": {"on_each_member's_sign": {"agree": 5, "disagree": 0}, "on_each_pair's_order": {"agree": 10, "disagree": 0}, "mean_difference": 56.3, "mean_absolute_difference_as_percent_of_the_mean_size": 85.5, "mean_absolute_difference_in_changes_between_members_as_percent_of_their_mean_size": 21.6}, "HSE06-D3(BJ) against r²SCAN+rVV10": {"on_each_member's_sign": {"agree": 5, "disagree": 0}, "on_each_pair's_order": {"agree": 10, "disagree": 0}, "mean_difference": -6.58, "mean_absolute_difference_as_percent_of_the_mean_size": 10.0, "mean_absolute_difference_in_changes_between_members_as_percent_of_their_mean_size": 4.7}}}, {"quantity": "the barrier to sliding out of the lower hollow, in meV per cell"}, {"quantity": "the spacing in the lower hollow, in Å", "methods_and_checks": ["Plane-wave PAW DFT in VASP, for free-standing layers with static nuclei, each in its method's own structure. Any values in HSE06 or the RPA are instead single points on the r²SCAN+rVV10 structures. Each layer's type of structure is assumed, and it may never have been made in that form. r²SCAN+rVV10's steps are 10% off measured ones in bilayers and 20% in thicker stacks, for BN and dichalcogenides. It puts MoS₂'s above those of WS₂, MoSe₂ and WSe₂, where the one study of all four puts it lowest. Barriers, binding energies and gaps weren't checked against measurements, and the one wall's width that was is 51% too large. "], "members": [{"member": "0 GPa", "r²SCAN+rVV10": 3.064, "LDA": 2.772}, {"member": "1 GPa", "r²SCAN+rVV10": 2.906, "LDA": 2.634}, {"member": "2 GPa", "r²SCAN+rVV10": 2.79, "LDA": 2.539}, {"member": "4 GPa", "r²SCAN+rVV10": 2.627, "LDA": 2.4}, {"member": "8 GPa", "r²SCAN+rVV10": 2.416, "LDA": 2.221}], "agreement": {"margin": 0.005, "all methods": {"on_each_member's_sign": {"agree": 5, "disagree": 0}, "on_each_pair's_order": {"agree": 10, "disagree": 0}}, "LDA against r²SCAN+rVV10": {"on_each_member's_sign": {"agree": 5, "disagree": 0}, "on_each_pair's_order": {"agree": 10, "disagree": 0}, "mean_difference": -0.247, "mean_absolute_difference_as_percent_of_the_mean_size": 9.0, "mean_absolute_difference_in_changes_between_members_as_percent_of_their_mean_size": 15.2}}}, {"quantity": "the gap in the hollow that is lower in r²SCAN+rVV10, in eV", "methods_and_checks": ["Plane-wave PAW DFT in VASP, for free-standing layers with static nuclei, each in its method's own structure. Any values in HSE06 or the RPA are instead single points on the r²SCAN+rVV10 structures. Each layer's type of structure is assumed, and it may never have been made in that form. r²SCAN+rVV10's steps are 10% off measured ones in bilayers and 20% in thicker stacks, for BN and dichalcogenides. It puts MoS₂'s above those of WS₂, MoSe₂ and WSe₂, where the one study of all four puts it lowest. Barriers, binding energies and gaps weren't checked against measurements, and the one wall's width that was is 51% too large. "], "members": [{"member": "0 GPa", "r²SCAN+rVV10": 1.828, "LDA": 1.303, "HSE06": 2.334}, {"member": "1 GPa", "r²SCAN+rVV10": 1.827, "LDA": 1.267, "HSE06": 2.33}, {"member": "2 GPa", "r²SCAN+rVV10": 1.785, "LDA": 1.202, "HSE06": 2.331}, {"member": "4 GPa", "r²SCAN+rVV10": 1.685, "LDA": 1.097, "HSE06": 2.24}, {"member": "8 GPa", "r²SCAN+rVV10": 1.531, "LDA": 0.948, "HSE06": 2.078}], "agreement": {"margin": 0.02, "all methods": {"on_each_member's_sign": {"agree": 5, "disagree": 0}, "on_each_pair's_order": {"agree": 7, "disagree": 0, "too_close_to_tell": 3}}, "LDA against r²SCAN+rVV10": {"on_each_member's_sign": {"agree": 5, "disagree": 0}, "on_each_pair's_order": {"agree": 9, "disagree": 0}, "mean_difference": -0.568, "mean_absolute_difference_as_percent_of_the_mean_size": 32.8, "mean_absolute_difference_in_changes_between_members_as_percent_of_their_mean_size": 20.2}, "HSE06 against r²SCAN+rVV10": {"on_each_member's_sign": {"agree": 5, "disagree": 0}, "on_each_pair's_order": {"agree": 7, "disagree": 0, "too_close_to_tell": 3}, "mean_difference": 0.531, "mean_absolute_difference_as_percent_of_the_mean_size": 30.7, "mean_absolute_difference_in_changes_between_members_as_percent_of_their_mean_size": 19.7}}}, {"quantity": "a lone shear wall's width in the continuum model, in nm", "methods_and_checks": ["Plane-wave PAW DFT in VASP, for free-standing layers with static nuclei, each in its method's own structure. Any values in HSE06 or the RPA are instead single points on the r²SCAN+rVV10 structures. Each layer's type of structure is assumed, and it may never have been made in that form. r²SCAN+rVV10's steps are 10% off measured ones in bilayers and 20% in thicker stacks, for BN and dichalcogenides. It puts MoS₂'s above those of WS₂, MoSe₂ and WSe₂, where the one study of all four puts it lowest. Barriers, binding energies and gaps weren't checked against measurements, and the one wall's width that was is 51% too large. "], "members": [{"member": "0 GPa", "r²SCAN+rVV10": 3.88, "LDA": 3.21}, {"member": "1 GPa", "r²SCAN+rVV10": 3.12, "LDA": 2.61}, {"member": "2 GPa", "r²SCAN+rVV10": 2.69, "LDA": 2.27}, {"member": "4 GPa", "r²SCAN+rVV10": 2.19, "LDA": 1.9}, {"member": "8 GPa", "r²SCAN+rVV10": 1.71, "LDA": 1.54}]}]}